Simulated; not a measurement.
{"formula": "Cs2CuF8", "space_group": "C2/m", "property": "Bader charges", "method": {"name": "r²SCAN, with Bader's analysis of the density", "program": "our DFT code", "known_error": "In our tests on over 100 crystals, our DFT code's and VASP's mean charges of an element differed by 0.01 e in the median, and by about 0.3 e at most, in perchlorates, where our DFT code's match a calculation with all the electrons."}, "notes": ["Sites are numbered by element in the order of the structure's list, and are given only where an element's atoms differ by 0.05 e or more.", "A Bader charge is not an oxidation state: in a salt it's usually smaller, and in an alloy it also counts how the atoms share the space.", "Our own script averages the atoms' charges, and gives any maximum of the density on a bond between two like atoms of a non-metal or metalloid to those atoms.", "The remaining notes are on the crystal's structure and ground state.", "r²SCAN can choose the wrong magnetic order, or give one to a crystal that really has none."], "caution": "The crystal's structure or ground state is in some doubt; see the notes after the results.", "values": {"mean_charges_e": {"Cs": 0.95, "Cu": 1.82, "F": -0.46}, "charges_of_unlike_sites_e": {"F1": -0.68, "F2": -0.01, "F3": -0.58}, "mean_basin_volumes_Å3": {"Cs": 37.2, "Cu": 6.3, "F": 15.1}}, "structure": {"cell": {"a": 11.308, "b": 6.026, "c": 7.267, "beta": 125.46}, "sites": [["Cs", "4i", 0.2361, 0, 0.7177], ["Cu", "2a", 0, 0, 0], ["F", "4i", 0.1966, 0, 0.2645], ["F", "4i", 0.4938, 0, 0.3982], ["F", "8j", 0.0431, 0.2083, 0.8745]], "relaxed_in": "r²SCAN", "starting_structure": "a calculated one from the Alexandria database"}, "ground_state": {"method": "r²SCAN", "program": "our DFT code", "energy_above_hull_meV_per_atom": 27, "magnetic_order": "ferromagnetic", "kind_of_order_is_decided_in_this_method": false}, "notes_on_the_results": {"notes": ["The remaining notes are on the crystal's structure and ground state.", "The magnetic order is undecided, since the lowest states are too close to rank with confidence.", "The gap depends on the order: in r²SCAN and on the same k-points, another state, with opposed spins and no net moment, has a gap that is 0.09 eV wider.", "Without a U, the gap in r²SCAN of a compound with moments on an open d shell can be several times too narrow."]}, "run_times": {"this_property": ["Our DFT code, r²SCAN single point with Bader charges (11 atoms, 192 k-points, spin-polarised): 26 s on 16 vCPUs (Intel Xeon)."]}}